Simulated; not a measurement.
{"formula": "Sr5(AsO4)3F", "space_group": "P6_3/m", "property": "Seebeck coefficient against doping and temperature", "of": {"carriers": "holes"}, "method": {"name": "Boltzmann equation at a constant relaxation time, on HSE06's bands with spin–orbit coupling, as our own script fitted them to its levels and r²SCAN's", "program": "The DFT code and BoltzTraP2 26.3.1", "known_error": "In our only tests with gaps over 1 eV in r²SCAN, on three oxides and TiCoSb, whose gaps reach 2.2 eV, it fell short of all 14 measured coefficients, typically by a third. Our checks add no k-points between the lines that a note describes, so a value can occasionally be off by several times what they show, above all where many bands cross near an edge, as in a supercell."}, "notes": ["Each mass is that of one parabolic band with as many holes and the same conductivity or Seebeck coefficient.", "The values without an axis are for grains of all orientations side by side.", "While one sign of carrier conducts, the coefficient depends on how the relaxation time changes with energy, and not on its length. The second set of values has scattering in proportion to the density of states, which in doped crystals missed measurements by more, nearly always falling short, and sometimes had the wrong sign.", "Doping only moves the Fermi level in the static crystal's bands, which is crude at 10²¹ per cm³. Phonon drag and polarons are left out, and whether the crystal can be so doped or so heated isn't calculated.", "The remaining notes are on the crystal's structure and ground state.", "The gap in r²SCAN is typically 20 to 30% too narrow, by our tests."], "caution": "Some of these results are doubtful; see the notes after them.", "values": {"net_doping_per_cm3": [1e+18, 1e+19, 1e+20, 1e+21], "seebeck_coefficient_microvolt_per_K": {"300 K": [740, 542, 344, 155], "600 K": [814, 615, 417, 221], "900 K": [850, 652, 453, 256]}, "seebeck_coefficient_with_scattering_by_density_of_states_microvolt_per_K": {"300 K": [717, 519, 321, 134], "600 K": [805, 607, 409, 216], "900 K": [840, 642, 444, 246]}, "seebeck_coefficient_by_axis_microvolt_per_K": {"a": {"300 K": [739, 541, 344, 160], "600 K": [822, 623, 425, 231], "900 K": [864, 666, 468, 271]}, "c": {"300 K": [741, 543, 345, 150], "600 K": [807, 609, 410, 214], "900 K": [838, 639, 441, 242]}}, "conductivity_over_relaxation_time_1e18_per_ohm_m_s": {"300 K": [0.002, 0.02, 0.19, 1.6], "600 K": [0.0012, 0.012, 0.12, 1.1], "900 K": [0.00089, 0.0089, 0.088, 0.84]}, "conductivity_over_relaxation_time_by_axis_1e18_per_ohm_m_s": {"a": {"300 K": [0.0013, 0.013, 0.12, 1.0], "600 K": [0.0008, 0.008, 0.079, 0.74], "900 K": [0.00063, 0.0063, 0.062, 0.6]}, "c": {"300 K": [0.0034, 0.034, 0.33, 2.8], "600 K": [0.002, 0.02, 0.2, 1.8], "900 K": [0.0014, 0.014, 0.14, 1.3]}}, "fermi_level_below_the_valence_band_top_eV": {"300 K": [-0.18, -0.12, -0.06, 0.01], "600 K": [-0.41, -0.29, -0.17, -0.04], "900 K": [-0.65, -0.47, -0.29, -0.11]}, "conductivity_mass_in_electron_masses": {"300 K": [14, 14, 15, 18], "600 K": [24, 24, 24, 26], "900 K": [32, 32, 32, 34]}, "seebeck_mass_in_electron_masses": {"300 K": [6.8, 6.8, 6.7, 6.4], "600 K": [6.0, 6.0, 5.9, 5.8], "900 K": [5.3, 5.3, 5.3, 5.1]}, "highest_power_factor_over_relaxation_time_1e10_W_per_m_K2_s": {"300 K": 3.9, "600 K": 5.3, "900 K": 5.5}, "doping_at_that_power_factor_per_cm3": {"300 K": 7e+20, "600 K": 1e+21, "900 K": 1e+21}, "seebeck_coefficient_at_that_power_factor_microvolt_per_K": {"300 K": 185, "600 K": 221, "900 K": 256}, "gap_of_these_bands_eV": 6.1}, "structure": {"cell": {"a": 10, "c": 7.423}, "sites": [["Sr", "4f", "1/3", "2/3", 0.0008], ["Sr", "6h", 0.0104, 0.25, 0.25], ["As", "6h", 0.3997, 0.3684, 0.25], ["O", "6h", 0.1624, 0.6776, 0.25], ["O", "6h", 0.5299, 0.1251, 0.25], ["O", "12i", 0.0914, 0.3433, 0.5675], ["F", "2a", 0, 0, 0.25]], "relaxed_in": "r²SCAN", "starting_structure": "a measured one from the Crystallography Open Database"}, "ground_state": {"method": "r²SCAN", "program": "dft", "energy_above_hull_meV_per_atom": 0, "magnetic_order": "none"}, "notes_on_the_results": {"notes": ["The holes are so heavy that they may hop rather than move in bands, which the calculation assumes.", "The bands are r²SCAN's, corrected by a fit to HSE06's own levels at 34 k-points. Near the edges the fit misses a point that is left out of it by about 3 meV, on average.", "The bands have a gap of 6.10 eV, against a gap of 4.95 eV in r²SCAN with spin–orbit coupling.", "Within 0.3 eV of their top, the valence bands have maxima at a point near k = (0.15, 0.15, 0) (one valley), at Γ (one valley, 0.04 eV lower), at M (one valley, 0.05 eV lower), at H (one valley, 0.06 eV lower) and further off at other points. Here k is in the reciprocal axes of the conventional cell. Valleys with a barrier of under 15 meV between them count as one. Where two bands cross, the interpolation can make the crossing look like a valley.", "The sums count the calculated bands' states within 1.2 eV of the band edges, with BoltzTraP2's limit on the Fermi function's argument (fd._FD_XMAX) set to 60. For the second set, our script finds the mean squared velocity at each energy in bins of 0.005 meV, on up to eight randomly shifted k-meshes.", "BoltzTraP2 interpolated the bands from 125 k-points that symmetry leaves distinct, and misses further points near the edges by about 1 meV. The crystal's lattice planes lie up to 8.7 Å apart, so each k-point near a band edge was put on a line of 16 across the zone, at right angles to those planes. As a check, the sums were repeated with lines of half as many, with other random shifts. That changes the given tables of Seebeck coefficients and conductivities by 2% or less, with a coefficient's size taken as at least 86 μV/K and at most 500.", "The highest power factor is sought among the dopings of 10¹⁷ to 10²¹ per cm³ that give the coefficient the carriers' own sign, and leave the Fermi level within 0.5 eV of the gap. At 600 and 900 K it is still rising at one of those limits."]}, "run_times": {"this_property": ["r²SCAN+SOC single point with band energies, 4 runs (42 atoms, 3×3×3 k-mesh): from 40 s (bands at 4 k-points) to 2.5 min (bands at 39 k-points) on 16 vCPUs (Intel Xeon), summing to 4.7 min.", "Gaussian-process model of a hybrid's correction to the bands, 3 runs: 1 to 2 s each on 4 vCPUs (AMD EPYC), summing to 4 s.", "HSE06+SOC single point with band energies, 5 runs (42 atoms, 12 k-points, bands at 6 k-points, light settings): 22 to 29 min each on 8 vCPUs (Intel Xeon), summing to 2.1 h.", "r²SCAN+SOC single point with band energies, 3 runs (42 atoms, 3×3×3 k-mesh): from 85 s (bands at 33 k-points) to 1.7 min (bands at 32 k-points) on 16 vCPUs (Intel Xeon), summing to 4.7 min.", "BoltzTraP2, band interpolation and Boltzmann transport, 2 runs (42 atoms): 23 s (32 bands, 73 irreducible k-points) and 26 s (33 bands, 125 irreducible k-points) on 4 vCPUs (AMD EPYC).", "BoltzTraP2, band interpolation and search for valleys (42 atoms, 33 bands, 33 irreducible k-points): 3 s on 4 vCPUs (AMD EPYC).", "Together these used 19 vCPU-hours."]}}